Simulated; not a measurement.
{"formula": "C12H17NO7", "space_group": "C2", "property": "band gap", "method": {"name": "HSE06, without phonons or spin–orbit coupling, but for the values that name the coupling", "program": "dft", "known_error": "In our tests on crystals of molecules or rare-gas atoms, HSE06's gap was 2 to 4.6 eV narrower than our G₀W₀'s and 3.8 narrower than one measured band gap, though 0.3 above one edge of absorption."}, "notes": ["Coordinates of k are in the reciprocal axes of the conventional cell."], "values": {"band_gap_eV": 6.54, "gap_type": "indirect, but nearly direct", "valence_top_at": "Γ", "conduction_bottom_at": "zone-boundary point k = (1, 0, 0)", "least_direct_gap_eV": 6.57, "least_direct_gap_at": "zone-boundary point k = (1, 0, 0)", "band_gap_with_spin_orbit_eV": 6.54}, "structure": {"cell": {"a": 17.56, "b": 7.64, "c": 11.401, "beta": 120.61}, "sites": [["C", "4c", 0.0193, -0.0011, 0.3418], ["C", "4c", 0.0341, 0.1936, 0.3689], ["C", "4c", 0.0393, 0.4838, 0.7092], ["C", "4c", 0.0494, 0.5495, 0.3112], ["C", "4c", 0.0493, 0.2886, 0.7344], ["C", "4c", 0.0649, 0.6114, 0.9056], ["C", "4c", 0.1274, 0.4231, 0.3844], ["C", "4c", 0.1369, 0.0424, 0.751], ["C", "4c", 0.169, 0, 0.8994], ["C", "4c", 0.2051, 0.9945, 0.7132], ["C", "4c", 0.2215, 0.9814, 0.246], ["C", "4c", 0.2458, 0.4102, 0.6145], ["H", "4c", 0.0159, 0.9678, 0.2451], ["H", "4c", 0.0495, 0.2212, 0.473], ["H", "4c", 0.0516, 0.5215, 0.6281], ["H", "4c", 0.0631, 0.6245, 0.1357], ["H", "4c", 0.0589, 0.2642, 0.8362], ["H", "4c", 0.0697, 0.6713, 0.3691], ["H", "4c", 0.0733, 0.9249, 0.423], ["H", "4c", 0.1183, 0.0169, 0.9266], ["H", "4c", 0.1835, 0.8816, 0.1703], ["H", "4c", 0.179, 0.4524, 0.3612], ["H", "4c", 0.1848, 0.0436, 0.6116], ["H", "4c", 0.1906, 0.8641, 0.9198], ["H", "4c", 0.2112, 0.8525, 0.7133], ["H", "4c", 0.2252, 0.0838, 0.9645], ["H", "4c", 0.1771, 0.09, 0.2326], ["H", "4c", 0.225, 0.5279, 0.7674], ["H", "4c", 0.2314, 0.5513, 0.2129], ["O", "4c", 0.0588, 0.9483, 0.6588], ["O", "4c", 0.1062, 0.2471, 0.353], ["O", "4c", 0.1042, 0.5722, 0.8328], ["O", "4c", 0.1073, 0.6655, 0.0224], ["O", "4c", 0.1221, 0.2271, 0.7256], ["O", "4c", 0.1609, 0.4591, 0.5264], ["O", "4c", 0.2114, 0.8235, 0.42], ["N", "4c", 0.0228, 0.5803, 0.1699]], "relaxed_in": "r²SCAN+rVV10", "starting_structure": "a measured one from the Crystallography Open Database"}, "ground_state": {"method": "r²SCAN+rVV10", "program": "dft", "energy_above_hull_meV_per_atom": 209, "band_gap_eV": 5.27, "magnetic_order": "none"}, "notes_on_the_results": {"notes": ["Spin–orbit coupling doesn't change the gap in r²SCAN on this structure, and so is taken not to change HSE06's.", "The remaining notes are on the crystal's structure and ground state.", "Its volume ends 5% smaller than in the measured structure from which it began. The calculation leaves out thermal and zero-point expansion."]}, "run_times": {"this_property": ["HSE06 single point with band energies (74 atoms, 12 k-points, bands at 4 k-points): 68 s on 32 vCPUs (AMD EPYC).", "r²SCAN single point, 2 runs (74 atoms): 8 s (18 k-points) and 16 s (60 k-points) on 16 vCPUs (AMD EPYC).", "r²SCAN single point with band energies, 2 runs (74 atoms, 18 k-points): 15 s (bands at 10 k-points) and 32 s (bands at 52 k-points) on 16 vCPUs (AMD EPYC).", "r²SCAN+SOC single point with band energies (74 atoms, 18 k-points, with a search for the band edges over many further k-points): 4.0 min on 16 vCPUs (Intel Xeon).", "Together these used 2.0 vCPU-hours.", "Of these, the runs added for a study of the band edges with spin–orbit coupling (methods run: r²SCAN, r²SCAN+SOC) used 83 vCPU-minutes.", "A calculation may also rest on runs that weren't added for it."]}}